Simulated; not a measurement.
{"material": "amorphous TaYO₄ on 4H-SiC", "family": "amorphous insulators on GaN and silicon carbide", "design": {"channel": "4H-SiC", "host": "Y", "guest": "Ta", "share": 0.5, "nitrogen": 0}, "what": "one periodic stack of amorphous TaYO₄ and 4H-SiC(0001), with two interfaces", "formula": "Ta15Y15C120H24O72Si120", "method": "Quenched from the melt with the learned potential PET-MAD, and partly relaxed in r²SCAN with the channel's inner planes held. The barriers use this stack's line-up, HSE06 edges for the channel, and dielectric-dependent PBE0 edges for the vibrating glass. The channel is two mirrored halves, whose backs are capped with hydrogen and face each other across a gap.", "check_against_measurements": {"summary": "Barriers for holes were compared with 18 photoemission values from three groups, mostly of simple oxides on GaN. A change of insulator within one group's values was 0.63 eV off, against 1.03 eV for predicting no change, but among the metal oxides alone it was hardly better than predicting no change. Barriers for electrons failed the same check (1.6 eV off, no better than no change), and oxynitrides, the interface's own dipole and the other properties are unchecked.", "properties": {"barrier for holes": {"bar": "missed, with an error in a change of 0.63 eV, where 0.5 was allowed and predicting no change gives 1.03", "least_change_taken_as_resolved": "0.65 eV"}}, "failed": {"barrier for electrons": "an error in a change of 1.63 eV, against a bar of 0.50 and 1.60 for predicting no change"}}, "known_limit": "Against 12 measured cases on GaN and SiC, ten of this method's conduction edges were within about 0.8 eV, as often high as low. MgO's was about 3 eV too low, and that of an oxide of Al and Ti 1.5 eV too high. So a change in the barrier for electrons between insulators was no better than predicting none.", "caveats": ["By our own rule, a cell is partly crystallised if its cations' strongest Bragg peak is over half a perfect crystal's. Glassy ones have 0.15 to 0.4 of it, and some lie between.", "The hybrid's gaps of these glasses can miss those of real films by about 2 eV either way. Silica's is 9.9 eV against a measured 8.9 (Afanas'ev and Stesmans, 2000), and MgO's barriers on GaN are 2.3 eV for holes and 0.1 for electrons, against a measured 1.2 and 2.8 (Supardan and colleagues, 2019)."], "quench_ps": 13.8, "partly_crystallised": false, "strongest_bragg_peak_of_the_cations": 0.447, "barriers_ev": {"electrons": 0.045, "holes": 2.745}, "r2scan_gap_at_one_k_point_ev": 1.968, "largest_force_left_ev_angstrom": 0.11, "structure_from_learned_potential": {"lattice_angstrom": [[9.228, 5.328, 0.0], [-9.228, 5.328, 0.0], [0.0, 0.0, 44.769]], "sites_fractional": [["Si", 0.0043, 0.5051, 0.6129], ["Si", 0.1753, 0.8396, 0.613], ["Si", 0.0077, 0.0031, 0.6117], ["Si", 0.1714, 0.3381, 0.6129], ["Si", 0.3337, 0.6653, 0.6128], ["Si", 0.3388, 0.1728, 0.6115], ["Si", 0.5047, 0.5107, 0.6134], ["Si", 0.6661, 0.8424, 0.6135], ["Si", 0.5076, 0.0143, 0.6118], ["Si", 0.6724, 0.3423, 0.6105], ["Si", 0.8363, 0.6708, 0.6128], ["Si", 0.8407, 0.1729, 0.6133], ["C", 0.1705, 0.6714, 0.5987], ["C", 0.338, 0.0063, 0.5977], ["C", 0.1711, 0.1706, 0.598], ["C", 0.3371, 0.5034, 0.5978], ["C", 0.4998, 0.84, 0.599], ["C", 0.5034, 0.3408, 0.5984], ["C", 0.671, 0.6757, 0.5989], ["C", 0.8384, 0.0044, 0.5994], ["C", 0.675, 0.1749, 0.598], ["C", 0.838, 0.5065, 0.5977], ["C", 0.0055, 0.8354, 0.5987], ["C", 0.0041, 0.3378, 0.5987], ["Si", 0.1673, 0.6675, 0.5564], ["Si", 0.3338, 0.0005, 0.5557], ["Si", 0.1674, 0.1674, 0.5559], ["Si", 0.334, 0.5006, 0.5561], ["Si", 0.4995, 0.8341, 0.5564], ["Si", 0.5001, 0.3348, 0.556], ["Si", 0.6671, 0.6683, 0.5565], ["Si", 0.8341, 0.0006, 0.5565], ["Si", 0.6684, 0.1679, 0.5558], ["Si", 0.8342, 0.5013, 0.5559], ["Si", 0.0009, 0.8332, 0.5562], ["Si", 0.0005, 0.334, 0.5564], ["C", 0.1667, 0.5, 0.5419], ["C", 0.3333, 0.8333, 0.5419], ["C", 0.1667, 1.0, 0.5419], ["C", 0.3333, 0.3333, 0.5419], ["C", 0.5, 0.6667, 0.5419], ["C", 0.5, 0.1667, 0.5419], ["C", 0.6667, 0.5, 0.5419], ["C", 0.8333, 0.8333, 0.5419], ["C", 0.6667, 1.0, 0.5419], ["C", 0.8333, 0.3333, 0.5419], ["C", 0.0, 0.6667, 0.5419], ["C", 0.0, 0.1667, 0.5419], ["Si", 0.1667, 0.5, 0.4996], ["Si", 0.3333, 0.8333, 0.4996], ["Si", 0.1667, 1.0, 0.4996], ["Si", 0.3333, 0.3333, 0.4996], ["Si", 0.5, 0.6667, 0.4996], ["Si", 0.5, 0.1667, 0.4996], ["Si", 0.6667, 0.5, 0.4996], ["Si", 0.8333, 0.8333, 0.4996], ["Si", 0.6667, 1.0, 0.4996], ["Si", 0.8333, 0.3333, 0.4996], ["Si", 0.0, 0.6667, 0.4996], ["Si", 0.0, 0.1667, 0.4996], ["C", 0.1667, 0.6667, 0.4856], ["C", 0.3333, 0.0, 0.4856], ["C", 0.1667, 0.1667, 0.4856], ["C", 0.3333, 0.5, 0.4856], ["C", 0.5, 0.8333, 0.4856], ["C", 0.5, 0.3333, 0.4856], ["C", 0.6667, 0.6667, 0.4856], ["C", 0.8333, 0.0, 0.4856], ["C", 0.6667, 0.1667, 0.4856], ["C", 0.8333, 0.5, 0.4856], ["C", 0.0, 0.8333, 0.4856], ["C", 0.0, 0.3333, 0.4856], ["Si", 0.1667, 0.6667, 0.4434], ["Si", 0.3333, 0.0, 0.4434], ["Si", 0.1667, 0.1667, 0.4434], ["Si", 0.3333, 0.5, 0.4434], ["Si", 0.5, 0.8333, 0.4434], ["Si", 0.5, 0.3333, 0.4434], ["Si", 0.6667, 0.6667, 0.4434], ["Si", 0.8333, 0.0, 0.4434], ["Si", 0.6667, 0.1667, 0.4434], ["Si", 0.8333, 0.5, 0.4434], ["Si", 0.0, 0.8333, 0.4434], ["Si", 0.0, 0.3333, 0.4434], ["C", 1.0, 0.5, 0.4295], ["C", 0.1667, 0.8333, 0.4295], ["C", 0.0, 0.0, 0.4295], ["C", 0.1667, 0.3333, 0.4295], ["C", 0.3333, 0.6667, 0.4295], ["C", 0.3333, 0.1667, 0.4295], ["C", 0.5, 0.5, 0.4295], ["C", 0.6667, 0.8333, 0.4295], ["C", 0.5, 1.0, 0.4295], ["C", 0.6667, 0.3333, 0.4295], ["C", 0.8333, 0.6667, 0.4295], ["C", 0.8333, 0.1667, 0.4295], ["Si", 1.0, 0.5, 0.3872], ["Si", 0.1667, 0.8333, 0.3872], ["Si", 0.0, 0.0, 0.3872], ["Si", 0.1667, 0.3333, 0.3872], ["Si", 0.3333, 0.6667, 0.3872], ["Si", 0.3333, 0.1667, 0.3872], ["Si", 0.5, 0.5, 0.3872], ["Si", 0.6667, 0.8333, 0.3872], ["Si", 0.5, 1.0, 0.3872], ["Si", 0.6667, 0.3333, 0.3872], ["Si", 0.8333, 0.6667, 0.3872], ["Si", 0.8333, 0.1667, 0.3872], ["C", 0.1667, 0.6667, 0.3731], ["C", 0.3333, 0.0, 0.3731], ["C", 0.1667, 0.1667, 0.3731], ["C", 0.3333, 0.5, 0.3731], ["C", 0.5, 0.8333, 0.3731], ["C", 0.5, 0.3333, 0.3731], ["C", 0.6667, 0.6667, 0.3731], ["C", 0.8333, 0.0, 0.3731], ["C", 0.6667, 0.1667, 0.3731], ["C", 0.8333, 0.5, 0.3731], ["C", 0.0, 0.8333, 0.3731], ["C", 0.0, 0.3333, 0.3731], ["H", 0.1667, 0.6667, 0.3492], ["H", 0.3333, 0.0, 0.3492], ["H", 0.1667, 0.1667, 0.3492], ["H", 0.3333, 0.5, 0.3492], ["H", 0.5, 0.8333, 0.3492], ["H", 0.5, 0.3333, 0.3492], ["H", 0.6667, 0.6667, 0.3492], ["H", 0.8333, 0.0, 0.3492], ["H", 0.6667, 0.1667, 0.3492], ["H", 0.8333, 0.5, 0.3492], ["H", 0.0, 0.8333, 0.3492], ["H", 0.0, 0.3333, 0.3492], ["Si", 0.9966, 0.5031, 0.001], ["Si", 0.1592, 0.83, 0.0008], ["Si", 0.9935, 0.9957, 0.9993], ["Si", 0.158, 0.3303, 0.9985], ["Si", 0.3273, 0.6671, 0.0011], ["Si", 0.325, 0.1616, 0.9974], ["Si", 0.4986, 0.5033, 0.9985], ["Si", 0.6644, 0.8313, 0.001], ["Si", 0.4946, 0.9994, 0.0012], ["Si", 0.6666, 0.3323, 0.9971], ["Si", 0.8286, 0.6643, 0.9988], ["Si", 0.8249, 0.1627, 0.9994], ["C", 0.1642, 0.6666, 0.0152], ["C", 0.3288, 0.9996, 0.0139], ["C", 0.1623, 0.1658, 0.013], ["C", 0.3286, 0.4982, 0.0125], ["C", 0.4963, 0.8326, 0.0142], ["C", 0.4966, 0.3324, 0.0106], ["C", 0.6627, 0.6648, 0.0143], ["C", 0.829, 0.9995, 0.0138], ["C", 0.6621, 0.1659, 0.0136], ["C", 0.8278, 0.4978, 0.014], ["C", 0.9938, 0.8309, 0.0142], ["C", 0.9933, 0.3306, 0.0133], ["Si", 0.1663, 0.6667, 0.0567], ["Si", 0.3325, 0.0005, 0.0561], ["Si", 0.1662, 0.1666, 0.0555], ["Si", 0.3325, 0.4993, 0.0557], ["Si", 0.4993, 0.8332, 0.0565], ["Si", 0.4997, 0.3334, 0.0548], ["Si", 0.6661, 0.666, 0.0562], ["Si", 0.8329, 0.0002, 0.0561], ["Si", 0.6663, 0.1673, 0.056], ["Si", 0.8318, 0.4994, 0.0558], ["Si", 0.9986, 0.8328, 0.056], ["Si", 0.9987, 0.3323, 0.0558], ["C", 0.1667, 0.5, 0.0702], ["C", 0.3333, 0.8333, 0.0702], ["C", 0.1667, 1.0, 0.0702], ["C", 0.3333, 0.3333, 0.0702], ["C", 0.5, 0.6667, 0.0702], ["C", 0.5, 0.1667, 0.0702], ["C", 0.6667, 0.5, 0.0702], ["C", 0.8333, 0.8333, 0.0702], ["C", 0.6667, 1.0, 0.0702], ["C", 0.8333, 0.3333, 0.0702], ["C", 0.0, 0.6667, 0.0702], ["C", 0.0, 0.1667, 0.0702], ["Si", 0.1667, 0.5, 0.1125], ["Si", 0.3333, 0.8333, 0.1125], ["Si", 0.1667, 1.0, 0.1125], ["Si", 0.3333, 0.3333, 0.1125], ["Si", 0.5, 0.6667, 0.1125], ["Si", 0.5, 0.1667, 0.1125], ["Si", 0.6667, 0.5, 0.1125], ["Si", 0.8333, 0.8333, 0.1125], ["Si", 0.6667, 1.0, 0.1125], ["Si", 0.8333, 0.3333, 0.1125], ["Si", 0.0, 0.6667, 0.1125], ["Si", 0.0, 0.1667, 0.1125], ["C", 0.1667, 0.6667, 0.1266], ["C", 0.3333, 0.0, 0.1266], ["C", 0.1667, 0.1667, 0.1266], ["C", 0.3333, 0.5, 0.1266], ["C", 0.5, 0.8333, 0.1266], ["C", 0.5, 0.3333, 0.1266], ["C", 0.6667, 0.6667, 0.1266], ["C", 0.8333, 0.0, 0.1266], ["C", 0.6667, 0.1667, 0.1266], ["C", 0.8333, 0.5, 0.1266], ["C", 0.0, 0.8333, 0.1266], ["C", 0.0, 0.3333, 0.1266], ["Si", 0.1667, 0.6667, 0.1687], ["Si", 0.3333, 0.0, 0.1687], ["Si", 0.1667, 0.1667, 0.1687], ["Si", 0.3333, 0.5, 0.1687], ["Si", 0.5, 0.8333, 0.1687], ["Si", 0.5, 0.3333, 0.1687], ["Si", 0.6667, 0.6667, 0.1687], ["Si", 0.8333, 0.0, 0.1687], ["Si", 0.6667, 0.1667, 0.1687], ["Si", 0.8333, 0.5, 0.1687], ["Si", 0.0, 0.8333, 0.1687], ["Si", 0.0, 0.3333, 0.1687], ["C", 1.0, 0.5, 0.1827], ["C", 0.1667, 0.8333, 0.1827], ["C", 0.0, 0.0, 0.1827], ["C", 0.1667, 0.3333, 0.1827], ["C", 0.3333, 0.6667, 0.1827], ["C", 0.3333, 0.1667, 0.1827], ["C", 0.5, 0.5, 0.1827], ["C", 0.6667, 0.8333, 0.1827], ["C", 0.5, 1.0, 0.1827], ["C", 0.6667, 0.3333, 0.1827], ["C", 0.8333, 0.6667, 0.1827], ["C", 0.8333, 0.1667, 0.1827], ["Si", 1.0, 0.5, 0.225], ["Si", 0.1667, 0.8333, 0.225], ["Si", 0.0, 0.0, 0.225], ["Si", 0.1667, 0.3333, 0.225], ["Si", 0.3333, 0.6667, 0.225], ["Si", 0.3333, 0.1667, 0.225], ["Si", 0.5, 0.5, 0.225], ["Si", 0.6667, 0.8333, 0.225], ["Si", 0.5, 1.0, 0.225], ["Si", 0.6667, 0.3333, 0.225], ["Si", 0.8333, 0.6667, 0.225], ["Si", 0.8333, 0.1667, 0.225], ["C", 0.1667, 0.6667, 0.2391], ["C", 0.3333, 0.0, 0.2391], ["C", 0.1667, 0.1667, 0.2391], ["C", 0.3333, 0.5, 0.2391], ["C", 0.5, 0.8333, 0.2391], ["C", 0.5, 0.3333, 0.2391], ["C", 0.6667, 0.6667, 0.2391], ["C", 0.8333, 0.0, 0.2391], ["C", 0.6667, 0.1667, 0.2391], ["C", 0.8333, 0.5, 0.2391], ["C", 0.0, 0.8333, 0.2391], ["C", 0.0, 0.3333, 0.2391], ["H", 0.1667, 0.6667, 0.263], ["H", 0.3333, 0.0, 0.263], ["H", 0.1667, 0.1667, 0.263], ["H", 0.3333, 0.5, 0.263], ["H", 0.5, 0.8333, 0.263], ["H", 0.5, 0.3333, 0.263], ["H", 0.6667, 0.6667, 0.263], ["H", 0.8333, 0.0, 0.263], ["H", 0.6667, 0.1667, 0.263], ["H", 0.8333, 0.5, 0.263], ["H", 0.0, 0.8333, 0.263], ["H", 0.0, 0.3333, 0.263], ["O", 0.6626, 0.3835, 0.7519], ["Y", 0.6908, 0.7123, 0.6797], ["O", 0.5618, 0.5775, 0.7909], ["O", 0.1571, 0.823, 0.9652], ["O", 0.81, 0.2055, 0.7882], ["O", 0.8412, 0.6461, 0.7767], ["Ta", 0.9502, 0.7663, 0.7453], ["Y", 0.8679, 0.5174, 0.6816], ["O", 0.5182, 0.0439, 0.6484], ["O", 0.9056, 0.0023, 0.8932], ["O", 0.669, 0.349, 0.6472], ["O", 0.1435, 0.7984, 0.7605], ["O", 0.5079, 0.6895, 0.7107], ["O", 0.8024, 0.1806, 0.9041], ["O", 0.024, 0.4648, 0.7839], ["O", 0.4211, 0.5846, 0.9048], ["O", 0.9793, 0.5284, 0.724], ["Y", 0.9751, 0.3644, 0.9347], ["O", 0.0617, 0.3403, 0.8432], ["Ta", 0.5236, 0.8264, 0.7396], ["O", 0.504, 0.53, 0.9607], ["Ta", 0.3028, 0.9623, 0.7407], ["O", 0.1114, 0.8936, 0.7103], ["O", 0.0348, 0.9993, 0.6482], ["O", 0.8258, 0.6729, 0.7125], ["O", 0.7551, 0.4007, 0.8142], ["O", 0.4761, 0.9976, 0.7603], ["Ta", 0.6531, 0.4626, 0.7871], ["O", 0.8296, 0.6963, 0.8912], ["O", 0.8123, 0.6526, 0.9632], ["O", 0.0012, 0.5095, 0.6487], ["O", 0.4232, 0.0977, 0.8437], ["Ta", 0.9956, 0.6628, 0.8786], ["O", 0.9558, 0.936, 0.7561], ["O", 0.6831, 0.8708, 0.7621], ["O", 0.3232, 0.789, 0.7213], ["O", 0.0119, 0.831, 0.8501], ["Ta", 0.1757, 0.0166, 0.6758], ["O", 0.8412, 0.1665, 0.6504], ["O", 0.5111, 0.1053, 0.9075], ["O", 0.5071, 0.3635, 0.6947], ["Ta", 0.5389, 0.2271, 0.6788], ["Y", 0.7147, 0.5005, 0.9288], ["O", 0.5502, 0.3746, 0.8922], ["Y", 0.2844, 0.453, 0.8681], ["Y", 0.3996, 0.8437, 0.6743], ["O", 0.7918, 0.2104, 0.8463], ["Ta", 0.9241, 0.1766, 0.8701], ["O", 0.0044, 0.5162, 0.9654], ["O", 0.7137, 0.2669, 0.6986], ["O", 0.5119, 0.5295, 0.6497], ["O", 0.2018, 0.1805, 0.696], ["Y", 0.2932, 0.9424, 0.9319], ["O", 0.3059, 0.1426, 0.9607], ["Ta", 0.6389, 0.0684, 0.9304], ["O", 0.4845, 0.285, 0.7989], ["O", 0.2171, 0.4197, 0.7278], ["O", 0.9261, 0.042, 0.8399], ["O", 0.5656, 0.8801, 0.9174], ["O", 0.2725, 0.1022, 0.7584], ["O", 0.3469, 0.1661, 0.6489], ["O", 0.9086, 0.1892, 0.7214], ["O", 0.6034, 0.9733, 0.7056], ["O", 0.1997, 0.8624, 0.6503], ["O", 0.3365, 0.6731, 0.9629], ["O", 0.0962, 0.1881, 0.7886], ["O", 0.4026, 0.7059, 0.773], ["Ta", 0.7951, 0.0768, 0.689], ["O", 0.3773, 0.0484, 0.6987], ["O", 0.1419, 0.3258, 0.9614], ["O", 0.9059, 0.4999, 0.9044], ["O", 0.6038, 0.927, 0.8141], ["O", 0.7042, 0.7647, 0.8365], ["Y", 0.116, 0.1893, 0.74], ["O", 0.8489, 0.9437, 0.6933], ["Y", 0.5918, 0.1269, 0.8109], ["Y", 0.858, 0.0265, 0.7925], ["O", 0.3292, 0.6547, 0.6491], ["O", 0.2458, 0.0828, 0.9015], ["O", 0.3833, 0.6239, 0.8352], ["O", 0.1787, 0.3364, 0.6485], ["O", 0.008, 0.5619, 0.8447], ["Y", 0.2607, 0.1584, 0.8093], ["O", 0.4969, 0.0017, 0.9636], ["O", 0.653, 0.8555, 0.6498], ["O", 0.8325, 0.6662, 0.6495], ["O", 0.3106, 0.2716, 0.8543], ["Y", 0.1252, 0.1452, 0.9335], ["O", 0.0876, 0.2975, 0.8981], ["O", 0.8071, 0.1578, 0.9616], ["O", 0.9847, 0.9946, 0.9633], ["Ta", 0.5284, 0.7243, 0.8087], ["Y", 0.8286, 0.3245, 0.7448], ["Ta", 0.4892, 0.6863, 0.9403], ["O", 0.6543, 0.8227, 0.9644], ["Ta", 0.859, 0.8508, 0.8635], ["O", 0.6749, 0.326, 0.9602], ["Y", 0.3267, 0.428, 0.684], ["Ta", 0.4141, 0.1956, 0.8783], ["O", 0.1696, 0.7692, 0.8962], ["Y", 0.18, 0.5843, 0.7478], ["Ta", 0.9327, 0.3903, 0.8199]]}, "structure_after_r2scan": {"lattice_angstrom": [[9.228, 5.328, 0.0], [-9.228, 5.328, 0.0], [0.0, 0.0, 44.769]], "sites_fractional": [["Si", 0.0037, 0.5009, 0.613], ["Si", 0.1731, 0.8341, 0.612], ["Si", 0.0064, 0.9988, 0.6114], ["Si", 0.1708, 0.3338, 0.6133], ["Si", 0.3334, 0.6611, 0.6121], ["Si", 0.3362, 0.1664, 0.6117], ["Si", 0.5023, 0.5046, 0.6136], ["Si", 0.6678, 0.8393, 0.6136], ["Si", 0.506, 0.008, 0.6117], ["Si", 0.6698, 0.3362, 0.6107], ["Si", 0.8353, 0.6653, 0.613], ["Si", 0.84, 0.1685, 0.613], ["C", 0.1695, 0.667, 0.5984], ["C", 0.3371, 0.0017, 0.5977], ["C", 0.17, 0.1666, 0.5982], ["C", 0.336, 0.4989, 0.5978], ["C", 0.5008, 0.836, 0.5992], ["C", 0.5015, 0.3356, 0.5988], ["C", 0.6698, 0.6712, 0.5995], ["C", 0.8381, 0.001, 0.5992], ["C", 0.6734, 0.1701, 0.5982], ["C", 0.8362, 0.5011, 0.5981], ["C", 0.0034, 0.831, 0.5986], ["C", 0.0037, 0.3342, 0.599], ["Si", 0.1669, 0.6666, 0.5561], ["Si", 0.3338, 1.0, 0.5557], ["Si", 0.1674, 0.1669, 0.556], ["Si", 0.3337, 0.4996, 0.5561], ["Si", 0.4998, 0.8336, 0.5564], ["Si", 0.4996, 0.3339, 0.5561], ["Si", 0.667, 0.6676, 0.5566], ["Si", 0.8342, 1.0, 0.5563], ["Si", 0.6682, 0.1673, 0.5559], ["Si", 0.8339, 0.5003, 0.556], ["Si", 0.0004, 0.8323, 0.5561], ["Si", 0.0005, 0.3334, 0.5565], ["C", 0.1667, 0.5, 0.5419], ["C", 0.3333, 0.8333, 0.5419], ["C", 0.1667, 1.0, 0.5419], ["C", 0.3333, 0.3333, 0.5419], ["C", 0.5, 0.6667, 0.5419], ["C", 0.5, 0.1667, 0.5419], ["C", 0.6667, 0.5, 0.5419], ["C", 0.8333, 0.8333, 0.5419], ["C", 0.6667, 1.0, 0.5419], ["C", 0.8333, 0.3333, 0.5419], ["C", 0.0, 0.6667, 0.5419], ["C", 0.0, 0.1667, 0.5419], ["Si", 0.1667, 0.5, 0.4996], ["Si", 0.3333, 0.8333, 0.4996], ["Si", 0.1667, 1.0, 0.4996], ["Si", 0.3333, 0.3333, 0.4996], ["Si", 0.5, 0.6667, 0.4996], ["Si", 0.5, 0.1667, 0.4996], ["Si", 0.6667, 0.5, 0.4996], ["Si", 0.8333, 0.8333, 0.4996], ["Si", 0.6667, 1.0, 0.4996], ["Si", 0.8333, 0.3333, 0.4996], ["Si", 0.0, 0.6667, 0.4996], ["Si", 0.0, 0.1667, 0.4996], ["C", 0.1667, 0.6667, 0.4856], ["C", 0.3333, 0.0, 0.4856], ["C", 0.1667, 0.1667, 0.4856], ["C", 0.3333, 0.5, 0.4856], ["C", 0.5, 0.8333, 0.4856], ["C", 0.5, 0.3333, 0.4856], ["C", 0.6667, 0.6667, 0.4856], ["C", 0.8333, 0.0, 0.4856], ["C", 0.6667, 0.1667, 0.4856], ["C", 0.8333, 0.5, 0.4856], ["C", 0.0, 0.8333, 0.4856], ["C", 0.0, 0.3333, 0.4856], ["Si", 0.1667, 0.6667, 0.4434], ["Si", 0.3333, 0.0, 0.4434], ["Si", 0.1667, 0.1667, 0.4434], ["Si", 0.3333, 0.5, 0.4434], ["Si", 0.5, 0.8333, 0.4434], ["Si", 0.5, 0.3333, 0.4434], ["Si", 0.6667, 0.6667, 0.4434], ["Si", 0.8333, 0.0, 0.4434], ["Si", 0.6667, 0.1667, 0.4434], ["Si", 0.8333, 0.5, 0.4434], ["Si", 0.0, 0.8333, 0.4434], ["Si", 0.0, 0.3333, 0.4434], ["C", 1.0, 0.5, 0.4295], ["C", 0.1667, 0.8333, 0.4295], ["C", 0.0, 0.0, 0.4295], ["C", 0.1667, 0.3333, 0.4295], ["C", 0.3333, 0.6667, 0.4295], ["C", 0.3333, 0.1667, 0.4295], ["C", 0.5, 0.5, 0.4295], ["C", 0.6667, 0.8333, 0.4295], ["C", 0.5, 1.0, 0.4295], ["C", 0.6667, 0.3333, 0.4295], ["C", 0.8333, 0.6667, 0.4295], ["C", 0.8333, 0.1667, 0.4295], ["Si", 1.0, 0.5, 0.3872], ["Si", 0.1667, 0.8333, 0.3872], ["Si", 0.0, 0.0, 0.3872], ["Si", 0.1667, 0.3333, 0.3872], ["Si", 0.3333, 0.6667, 0.3872], ["Si", 0.3333, 0.1667, 0.3872], ["Si", 0.5, 0.5, 0.3872], ["Si", 0.6667, 0.8333, 0.3872], ["Si", 0.5, 1.0, 0.3872], ["Si", 0.6667, 0.3333, 0.3872], ["Si", 0.8333, 0.6667, 0.3872], ["Si", 0.8333, 0.1667, 0.3872], ["C", 0.1667, 0.6667, 0.3731], ["C", 0.3333, 0.0, 0.3731], ["C", 0.1667, 0.1667, 0.3731], ["C", 0.3333, 0.5, 0.3731], ["C", 0.5, 0.8333, 0.3731], ["C", 0.5, 0.3333, 0.3731], ["C", 0.6667, 0.6667, 0.3731], ["C", 0.8333, 0.0, 0.3731], ["C", 0.6667, 0.1667, 0.3731], ["C", 0.8333, 0.5, 0.3731], ["C", 0.0, 0.8333, 0.3731], ["C", 0.0, 0.3333, 0.3731], ["H", 0.1667, 0.6667, 0.3492], ["H", 0.3333, 0.0, 0.3492], ["H", 0.1667, 0.1667, 0.3492], ["H", 0.3333, 0.5, 0.3492], ["H", 0.5, 0.8333, 0.3492], ["H", 0.5, 0.3333, 0.3492], ["H", 0.6667, 0.6667, 0.3492], ["H", 0.8333, 0.0, 0.3492], ["H", 0.6667, 0.1667, 0.3492], ["H", 0.8333, 0.5, 0.3492], ["H", 0.0, 0.8333, 0.3492], ["H", 0.0, 0.3333, 0.3492], ["Si", 0.9959, 0.4999, 0.9996], ["Si", 0.1626, 0.8338, 0.9995], ["Si", 0.9948, 0.9961, 0.9993], ["Si", 0.1597, 0.3282, 0.9988], ["Si", 0.3272, 0.6654, 0.0015], ["Si", 0.3322, 0.1669, 0.9995], ["Si", 0.4998, 0.5019, 1.0], ["Si", 0.6634, 0.832, 0.9998], ["Si", 0.4954, 0.9984, 0.0014], ["Si", 0.6658, 0.3321, 0.9988], ["Si", 0.8293, 0.6634, 0.998], ["Si", 0.825, 0.1622, 0.0002], ["C", 0.1632, 0.6664, 0.0139], ["C", 0.3306, 0.9997, 0.0141], ["C", 0.1635, 0.165, 0.0136], ["C", 0.3289, 0.4975, 0.0128], ["C", 0.4962, 0.831, 0.0142], ["C", 0.4995, 0.335, 0.013], ["C", 0.6648, 0.6672, 0.0136], ["C", 0.8288, 0.9981, 0.0135], ["C", 0.6622, 0.1647, 0.0142], ["C", 0.8304, 0.4988, 0.0138], ["C", 0.9953, 0.8305, 0.0133], ["C", 0.9946, 0.3301, 0.0131], ["Si", 0.1658, 0.6667, 0.0562], ["Si", 0.3326, 0.0, 0.0561], ["Si", 0.166, 0.1663, 0.0557], ["Si", 0.3323, 0.4989, 0.0559], ["Si", 0.4994, 0.8328, 0.0564], ["Si", 0.5003, 0.334, 0.0557], ["Si", 0.6669, 0.6669, 0.0559], ["Si", 0.8325, 0.9994, 0.056], ["Si", 0.6661, 0.1668, 0.0563], ["Si", 0.8328, 0.4999, 0.0557], ["Si", 0.999, 0.8324, 0.0556], ["Si", 0.9987, 0.3322, 0.0558], ["C", 0.1667, 0.5, 0.0702], ["C", 0.3333, 0.8333, 0.0702], ["C", 0.1667, 1.0, 0.0702], ["C", 0.3333, 0.3333, 0.0702], ["C", 0.5, 0.6667, 0.0702], ["C", 0.5, 0.1667, 0.0702], ["C", 0.6667, 0.5, 0.0702], ["C", 0.8333, 0.8333, 0.0702], ["C", 0.6667, 1.0, 0.0702], ["C", 0.8333, 0.3333, 0.0702], ["C", 0.0, 0.6667, 0.0702], ["C", 0.0, 0.1667, 0.0702], ["Si", 0.1667, 0.5, 0.1125], ["Si", 0.3333, 0.8333, 0.1125], ["Si", 0.1667, 1.0, 0.1125], ["Si", 0.3333, 0.3333, 0.1125], ["Si", 0.5, 0.6667, 0.1125], ["Si", 0.5, 0.1667, 0.1125], ["Si", 0.6667, 0.5, 0.1125], ["Si", 0.8333, 0.8333, 0.1125], ["Si", 0.6667, 1.0, 0.1125], ["Si", 0.8333, 0.3333, 0.1125], ["Si", 0.0, 0.6667, 0.1125], ["Si", 0.0, 0.1667, 0.1125], ["C", 0.1667, 0.6667, 0.1266], ["C", 0.3333, 0.0, 0.1266], ["C", 0.1667, 0.1667, 0.1266], ["C", 0.3333, 0.5, 0.1266], ["C", 0.5, 0.8333, 0.1266], ["C", 0.5, 0.3333, 0.1266], ["C", 0.6667, 0.6667, 0.1266], ["C", 0.8333, 0.0, 0.1266], ["C", 0.6667, 0.1667, 0.1266], ["C", 0.8333, 0.5, 0.1266], ["C", 0.0, 0.8333, 0.1266], ["C", 0.0, 0.3333, 0.1266], ["Si", 0.1667, 0.6667, 0.1687], ["Si", 0.3333, 0.0, 0.1687], ["Si", 0.1667, 0.1667, 0.1687], ["Si", 0.3333, 0.5, 0.1687], ["Si", 0.5, 0.8333, 0.1687], ["Si", 0.5, 0.3333, 0.1687], ["Si", 0.6667, 0.6667, 0.1687], ["Si", 0.8333, 0.0, 0.1687], ["Si", 0.6667, 0.1667, 0.1687], ["Si", 0.8333, 0.5, 0.1687], ["Si", 0.0, 0.8333, 0.1687], ["Si", 0.0, 0.3333, 0.1687], ["C", 1.0, 0.5, 0.1827], ["C", 0.1667, 0.8333, 0.1827], ["C", 0.0, 0.0, 0.1827], ["C", 0.1667, 0.3333, 0.1827], ["C", 0.3333, 0.6667, 0.1827], ["C", 0.3333, 0.1667, 0.1827], ["C", 0.5, 0.5, 0.1827], ["C", 0.6667, 0.8333, 0.1827], ["C", 0.5, 1.0, 0.1827], ["C", 0.6667, 0.3333, 0.1827], ["C", 0.8333, 0.6667, 0.1827], ["C", 0.8333, 0.1667, 0.1827], ["Si", 1.0, 0.5, 0.225], ["Si", 0.1667, 0.8333, 0.225], ["Si", 0.0, 0.0, 0.225], ["Si", 0.1667, 0.3333, 0.225], ["Si", 0.3333, 0.6667, 0.225], ["Si", 0.3333, 0.1667, 0.225], ["Si", 0.5, 0.5, 0.225], ["Si", 0.6667, 0.8333, 0.225], ["Si", 0.5, 1.0, 0.225], ["Si", 0.6667, 0.3333, 0.225], ["Si", 0.8333, 0.6667, 0.225], ["Si", 0.8333, 0.1667, 0.225], ["C", 0.1667, 0.6667, 0.2391], ["C", 0.3333, 0.0, 0.2391], ["C", 0.1667, 0.1667, 0.2391], ["C", 0.3333, 0.5, 0.2391], ["C", 0.5, 0.8333, 0.2391], ["C", 0.5, 0.3333, 0.2391], ["C", 0.6667, 0.6667, 0.2391], ["C", 0.8333, 0.0, 0.2391], ["C", 0.6667, 0.1667, 0.2391], ["C", 0.8333, 0.5, 0.2391], ["C", 0.0, 0.8333, 0.2391], ["C", 0.0, 0.3333, 0.2391], ["H", 0.1667, 0.6667, 0.263], ["H", 0.3333, 0.0, 0.263], ["H", 0.1667, 0.1667, 0.263], ["H", 0.3333, 0.5, 0.263], ["H", 0.5, 0.8333, 0.263], ["H", 0.5, 0.3333, 0.263], ["H", 0.6667, 0.6667, 0.263], ["H", 0.8333, 0.0, 0.263], ["H", 0.6667, 0.1667, 0.263], ["H", 0.8333, 0.5, 0.263], ["H", 0.0, 0.8333, 0.263], ["H", 0.0, 0.3333, 0.263], ["O", 0.6238, 0.3082, 0.7543], ["Y", 0.6847, 0.693, 0.6793], ["O", 0.5508, 0.5311, 0.7891], ["O", 0.1689, 0.8385, 0.9634], ["O", 0.7901, 0.1561, 0.7873], ["O", 0.8205, 0.5772, 0.7754], ["Ta", 0.9283, 0.7104, 0.7463], ["Y", 0.8567, 0.4938, 0.6806], ["O", 0.5135, 0.0305, 0.6489], ["O", 0.8527, 0.9324, 0.8874], ["O", 0.6633, 0.3364, 0.6478], ["O", 0.1284, 0.759, 0.7598], ["O", 0.4946, 0.651, 0.7111], ["O", 0.8068, 0.1391, 0.9047], ["O", 0.0075, 0.413, 0.7824], ["O", 0.3925, 0.5508, 0.9067], ["O", 0.9586, 0.5051, 0.7252], ["Y", 0.9779, 0.3396, 0.9346], ["O", 0.0586, 0.3014, 0.843], ["Ta", 0.5061, 0.7905, 0.7382], ["O", 0.504, 0.526, 0.9622], ["Ta", 0.283, 0.9297, 0.7406], ["O", 0.1003, 0.8669, 0.7096], ["O", 0.0295, 0.9901, 0.6481], ["O", 0.8072, 0.6396, 0.7122], ["O", 0.7336, 0.3397, 0.8145], ["O", 0.4538, 0.9551, 0.7604], ["Ta", 0.6241, 0.3992, 0.7885], ["O", 0.8231, 0.6526, 0.8856], ["O", 0.8128, 0.6491, 0.9621], ["O", 0.0017, 0.5039, 0.6489], ["O", 0.4554, 0.0739, 0.8499], ["Ta", 0.988, 0.6138, 0.8758], ["O", 0.9306, 0.8757, 0.7599], ["O", 0.6584, 0.8257, 0.763], ["O", 0.3092, 0.7548, 0.7205], ["O", 0.0242, 0.7884, 0.8486], ["Ta", 0.1649, 0.9953, 0.6756], ["O", 0.8393, 0.1568, 0.6502], ["O", 0.529, 0.0931, 0.9106], ["O", 0.5017, 0.3444, 0.6954], ["Ta", 0.5292, 0.2066, 0.6786], ["Y", 0.7177, 0.4829, 0.9295], ["O", 0.5318, 0.3514, 0.8955], ["Y", 0.2816, 0.411, 0.8683], ["Y", 0.3802, 0.8286, 0.6741], ["O", 0.7922, 0.1451, 0.844], ["Ta", 0.9223, 0.1273, 0.8711], ["O", 0.9994, 0.4993, 0.9636], ["O", 0.6999, 0.2403, 0.6984], ["O", 0.5071, 0.5181, 0.6501], ["O", 0.1974, 0.1584, 0.697], ["Y", 0.3005, 0.8765, 0.9277], ["O", 0.3328, 0.1687, 0.9634], ["Ta", 0.6404, 0.0345, 0.9321], ["O", 0.4522, 0.2345, 0.8023], ["O", 0.1926, 0.3816, 0.7274], ["O", 0.9724, 0.0122, 0.839], ["O", 0.5215, 0.8443, 0.9162], ["O", 0.2472, 0.0604, 0.7601], ["O", 0.3402, 0.1528, 0.6494], ["O", 0.8874, 0.1591, 0.7193], ["O", 0.5915, 0.9388, 0.7053], ["O", 0.1942, 0.8511, 0.6496], ["O", 0.3309, 0.6672, 0.9626], ["O", 0.0664, 0.1519, 0.786], ["O", 0.3827, 0.6615, 0.7719], ["Ta", 0.7797, 0.0437, 0.6861], ["O", 0.3672, 0.0267, 0.6994], ["O", 0.1473, 0.3193, 0.9616], ["O", 0.8928, 0.4589, 0.9036], ["O", 0.5804, 0.8775, 0.8143], ["O", 0.727, 0.7497, 0.8264], ["Y", 0.0826, 0.1477, 0.7378], ["O", 0.8506, 0.925, 0.6943], ["Y", 0.5693, 0.0758, 0.8098], ["Y", 0.8362, 0.9732, 0.7948], ["O", 0.3303, 0.6506, 0.6483], ["O", 0.2538, 0.0371, 0.9042], ["O", 0.3874, 0.5752, 0.8339], ["O", 0.178, 0.329, 0.6489], ["O", 0.9844, 0.5033, 0.8427], ["Y", 0.2153, 0.1176, 0.8106], ["O", 0.4993, 0.9917, 0.9642], ["O", 0.6633, 0.8553, 0.6506], ["O", 0.8306, 0.6556, 0.6498], ["O", 0.2999, 0.2229, 0.856], ["Y", 0.1592, 0.1358, 0.9369], ["O", 0.086, 0.2475, 0.8981], ["O", 0.8057, 0.153, 0.9623], ["O", 0.9894, 0.9972, 0.9633], ["Ta", 0.5151, 0.6805, 0.8047], ["Y", 0.8133, 0.2897, 0.7447], ["Ta", 0.4761, 0.6647, 0.94], ["O", 0.646, 0.8305, 0.9623], ["Ta", 0.8632, 0.8086, 0.8575], ["O", 0.6698, 0.326, 0.9626], ["Y", 0.3215, 0.4036, 0.6853], ["Ta", 0.4178, 0.1655, 0.8811], ["O", 0.1632, 0.7054, 0.8944], ["Y", 0.1623, 0.5484, 0.7474], ["Ta", 0.9179, 0.3298, 0.8184]]}, "definitions": "The barrier for holes is the channel's valence edge less the insulator's, and that for electrons is the insulator's conduction edge less the channel's. By our own rule, the glass's valence edge passes over one filled level for every 20 anions, which in oxides usually puts it 0.2 to 0.7 eV under the highest, and with nitrogen can put it further. Its conduction edge passes over up to as many empty levels that are spread over fewer than ten atoms.", "run_times": ["r²SCAN and HSE06 on the channel's crystal (8 atoms): 8 s on 16 vCPUs (Intel Xeon).", "melt, quench and vibrations of the glass with PET-MAD, 6 runs (96 atoms): 1,339 to 1,531 s each on 4 vCPUs (AMD EPYC).", "r²SCAN relaxation of the glass in the DFT code, 6 runs (96 atoms): 94 to 526 s each on 16 vCPUs (AMD EPYC, Intel Xeon).", "levels of the glass in the DFT code, once with HSE06 and twice with dielectric-dependent PBE0, 6 runs (96 atoms): 187 to 313 s each on 16 vCPUs (AMD EPYC, Intel Xeon).", "melt and quench of the insulator on the channel with PET-MAD, 10 runs (270 atoms): 645 to 1,367 s each on 16 vCPUs (AMD EPYC, Intel Xeon).", "r²SCAN relaxation of the stack in the DFT code, 10 runs (366 atoms): 173 to 616 s each on 16 vCPUs (AMD EPYC, Intel Xeon)."]}